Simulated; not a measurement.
{"material": "amorphous Si₈₀Mg₂₀ oxynitride with 16% N", "nominal_atomic_percent": {"Mg": 7.5, "N": 10.0, "O": 52.5, "Si": 30.0}, "how_its_cells_were_made": "The learned potential PET-MAD-S 1.6 cooled 6 melts of about 100 atoms (starting temperature 3900 to 4300 K) at 85 to 94 K/ps, with its pressure corrected to DFT's, to 45% of their starting temperature, and then to 300 K in a few ps. VASP, in r²SCAN+rVV10 without spin, then relaxed each glass's atoms and volume at 0 K. Springs kept the hot anions from pairing. So fast a quench leaves more disorder than a real glass has, and the composition may really crystallise or unmix.", "cell": "Number 6 of 6. One cell's values scatter about the glass's.", "atoms_in_the_cell": {"Mg": 8, "N": 10, "O": 53, "Si": 30}, "structure": {"method": "A learned potential's quench, last relaxed in r²SCAN+rVV10 by our DFT code.", "cubic_cell_side_angstrom": 10.72, "positions_angstrom": {"Mg": [[1.56, 8.03, 10.34], [1.41, 2.14, 7.71], [3.48, 7.5, 8.32], [9.0, 4.4, 6.33], [3.6, 3.99, 8.78], [8.88, 2.92, 0.75], [3.34, 2.9, 4.85], [10.68, 0.03, 0.27]], "N": [[5.91, 6.97, 2.95], [8.22, 7.21, 2.13], [3.07, 9.37, 6.22], [2.29, 9.33, 3.53], [7.86, 5.46, 4.39], [7.54, 3.05, 4.54], [3.66, 5.58, 2.09], [0.48, 3.93, 6.78], [9.67, 6.19, 7.02], [0.0, 7.07, 0.57]], "O": [[3.27, 2.61, 6.91], [9.13, 10.44, 6.79], [8.82, 6.2, 9.55], [5.28, 0.61, 9.92], [5.18, 4.56, 4.07], [10.28, 4.32, 10.62], [0.75, 5.85, 9.01], [7.37, 9.95, 2.92], [7.5, 0.56, 0.75], [3.68, 2.82, 2.6], [5.04, 9.47, 4.25], [1.76, 8.63, 8.45], [7.57, 10.72, 8.86], [6.61, 8.75, 0.72], [5.43, 2.85, 8.21], [9.22, 9.41, 1.01], [7.03, 6.94, 7.67], [8.21, 4.2, 1.98], [3.52, 0.85, 4.29], [7.43, 8.22, 4.77], [3.57, 0.27, 1.78], [2.93, 0.24, 8.55], [8.13, 3.11, 7.5], [5.12, 0.44, 7.33], [4.44, 5.78, 8.09], [1.17, 2.42, 4.44], [1.26, 6.89, 4.3], [7.33, 2.44, 9.96], [4.69, 8.91, 8.82], [5.8, 1.43, 3.09], [9.63, 2.39, 2.87], [10.18, 0.56, 4.62], [1.79, 3.11, 9.38], [0.99, 0.28, 6.89], [10.58, 1.95, 0.24], [0.22, 8.96, 5.45], [3.96, 4.31, 0.06], [6.17, 4.82, 6.42], [1.69, 3.65, 1.25], [5.75, 6.36, 0.36], [6.99, 0.26, 5.14], [1.55, 9.63, 0.75], [0.97, 0.72, 2.41], [2.18, 4.59, 4.76], [6.67, 4.8, 9.01], [3.19, 6.9, 10.33], [10.23, 10.66, 9.18], [1.92, 6.26, 6.77], [10.08, 4.31, 4.38], [8.93, 8.5, 8.48], [10.49, 8.45, 2.94], [3.83, 6.61, 4.74], [5.33, 2.29, 5.52]], "Si": [[9.73, 7.88, 1.62], [2.35, 6.18, 5.21], [0.8, 3.21, 10.65], [6.03, 5.69, 7.8], [3.5, 9.84, 4.72], [8.7, 3.86, 3.45], [0.9, 8.44, 4.07], [3.21, 4.01, 1.55], [6.62, 7.26, 1.4], [0.46, 5.6, 7.41], [0.1, 1.52, 3.52], [6.66, 9.6, 4.33], [9.01, 10.09, 8.38], [6.87, 0.85, 10.01], [4.53, 10.45, 8.71], [4.78, 1.96, 7.02], [7.5, 6.95, 3.71], [6.6, 4.48, 4.9], [4.21, 1.27, 2.85], [0.71, 3.84, 5.13], [10.28, 5.91, 10.18], [2.11, 10.26, 2.1], [7.02, 3.3, 8.58], [6.55, 1.69, 4.55], [4.63, 5.99, 3.43], [10.47, 10.41, 5.94], [4.17, 5.99, 0.44], [7.67, 9.8, 1.38], [8.63, 6.97, 8.09], [2.16, 9.88, 7.51]]}}, "density": {"method": "The volume that VASP's r²SCAN+rVV10 gave after the learned potential's quench.", "known_error": "It was 4% from the measured density (root mean square) in 45 oxide glasses and dense films.", "g_per_cm3": 2.73}, "thermal_conductivity": {"method": "Calculated by the harmonic theory of Allen and Feldman, in r²SCAN+rVV10 without spin, by our plane-wave PAW DFT code. That relaxed the cell's atoms again at its volume, to 0.003 eV/Å, and found its force constants by perturbation theory, at 500 eV and Γ. They were interpolated to 4×4×4 wavevectors, with the long-ranged forces of the Born charges. A mode's diffusivity sums its couplings to the others by the heat flux, and we gave that sum's delta function a Gaussian's standard deviation of 1.5 meV, which is four spacings of the lower half of the modes. The modes have Bose–Einstein statistics, and the structure is frozen at every temperature. Anharmonicity, the long free paths of sound waves, any electrons' heat and a film's interfaces are left out.", "known_error": "It usually reads low, and it failed its check on films. For about 55 bulk oxide glasses at room temperature, it gave a median 0.8 of the measured value, and 0.65 to 1.1 for eight in ten. About a quarter of those were measured as diffusivities, which we multiplied by our own heat capacities. For 19 oxide and nitride films the median was 0.8 too, but that range was 0.5 to 1.6, and it predicted the changes between one laboratory's films no better than assuming none. In–Zn and In–Ga–Zn oxides read 0.45 to 0.75, and no oxide of Hf or Zr could be checked. Other temperatures are nearly unchecked, and the cold values can be much lower still, as Si₃N₄'s was at 100 K.", "at_300_k_w_per_m_k": 1.03, "along_x_y_and_z_at_300_k_w_per_m_k": [0.997, 1.15, 0.952], "by_temperature_w_per_m_k": {"100 K": 0.464, "150 K": 0.682, "200 K": 0.836, "250 K": 0.948, "300 K": 1.03, "400 K": 1.15, "500 K": 1.22, "600 K": 1.26}}, "dielectric_response": {"method": "Perturbation theory in r²SCAN+rVV10 by our DFT code, on a shifted 2×2×2 mesh, with the ions' part from the harmonic modes at Γ. One soft mode can dominate that part in a cell.", "known_error": "These weren't themselves checked against measurements. In 356 oxide cells both constants were a median 2% above those of a method in VASP, whose static constant erred by about 25% against measured oxides. That one was 1.6 to 1.8 times too high for five of nine films with much La or Zr, and only 0.4 to 0.6 of the four highest measured constants, those of Nb₂O₅, SrTa₂O₆, LaLuO₃ and a bismuth borate.", "electronic_dielectric_constant": 2.67, "static_dielectric_constant": 6.66, "mean_born_charges_e": {"Mg": 2.12, "N": -2.03, "O": -1.72, "Si": 3.15}}, "run_times": ["r²SCAN+rVV10 relaxation, perturbation theory with a field and Allen–Feldman sums in our DFT code (101 atoms): 437 s on 16 vCPUs (AMD EPYC)."]}